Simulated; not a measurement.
{"series": "Films of Ru (hcp) with diffuse faces", "what_changes": "the face and the current's direction", "about": "These values are gathered from the members' own records, and the series may have further members that aren't given here. A pair of members is compared in the methods that have both. The methods disagree on it if two put it in opposite orders, each by more than any stated margin, and it's otherwise too close to tell if one is within that margin. Signs are counted likewise. A percentage is null where the mean size is within the margin. Agreement between methods doesn't show that they're right.", "quantities": [{"quantity": "the resistivity at 10 nm and 295 K, in µΩ cm", "methods_and_checks": ["Plane-wave PAW DFT, on perfect crystals, each at its functional's own 0 K lattice. Each film or square line is a flawless single crystal at 295 K, with the bulk's bands, and with walls that are assumed to scatter every electron diffusely. Grain boundaries, liners, surface states and confinement are left out, so the narrowest widths only show that model's limit. It's solved in the relaxation-time approximation, in which each state takes the transport time of the nearest patch of the Fermi surface in the bulk's full Boltzmann solution for scattering by phonons. A mean is over 192 evenly spread orientations, as for long grains in series. This model passed its lab check on elemental metals' films. With diffuse faces the main method differed from 16 measured rises in resistivity of thin single-crystal films, of 6 elemental metals and nearly all from one laboratory, by 39% on average (12 too low), where our limit for passing is 50%, and gave about half of the one magnet's. It differed from 12 less certain values by a factor of 1.5 on average. An earlier study of this model missed a stricter limit on more films. Lines are unchecked. No compound has a firm check. The indices count a conventional cell whose a, b and c are 2.70, 2.70 and 4.26 Å."], "members": [{"member": "(0001), with the current along [11-20]", "r²SCAN": 8.93, "PBEsol": 8.37, "RPBE": 9.61, "r²SCAN with spin–orbit coupling": 9.12}, {"member": "(0001), with the current at right angles to [11-20]", "r²SCAN": 8.93, "PBEsol": 8.37, "RPBE": 9.61, "r²SCAN with spin–orbit coupling": 9.12}, {"member": "(10-10), with the current along [-12-10]", "r²SCAN": 9.25, "PBEsol": 8.68, "RPBE": 9.94, "r²SCAN with spin–orbit coupling": 9.46}, {"member": "(10-10), with the current at right angles to [-12-10]", "r²SCAN": 6.87, "PBEsol": 6.46, "RPBE": 7.43, "r²SCAN with spin–orbit coupling": 7.03}, {"member": "(11-20), with the current along [0001]", "r²SCAN": 6.89, "PBEsol": 6.47, "RPBE": 7.45, "r²SCAN with spin–orbit coupling": 7.05}, {"member": "(11-20), with the current at right angles to [0001]", "r²SCAN": 10.0, "PBEsol": 9.51, "RPBE": 10.7, "r²SCAN with spin–orbit coupling": 10.2}, {"member": "(10-11), with the current along [-12-10]", "r²SCAN": 9.34, "PBEsol": 8.78, "RPBE": 10.0, "r²SCAN with spin–orbit coupling": 9.54}, {"member": "(10-11), with the current at right angles to [-12-10]", "r²SCAN": 8.35, "PBEsol": 7.92, "RPBE": 8.95, "r²SCAN with spin–orbit coupling": 8.53}], "agreement": {"margin": 0.09, "all methods": {"on_each_member's_sign": {"agree": 8, "disagree": 0}, "on_each_pair's_order": {"agree": 25, "disagree": 0, "too_close_to_tell": 3}}, "PBEsol against r²SCAN": {"on_each_member's_sign": {"agree": 8, "disagree": 0}, "on_each_pair's_order": {"agree": 25, "disagree": 0, "too_close_to_tell": 3}, "mean_difference": -0.5, "mean_absolute_difference_as_percent_of_the_mean_size": 5.8, "mean_absolute_difference_in_changes_between_members_as_percent_of_their_mean_size": 6.2}, "RPBE against r²SCAN": {"on_each_member's_sign": {"agree": 8, "disagree": 0}, "on_each_pair's_order": {"agree": 25, "disagree": 0, "too_close_to_tell": 3}, "mean_difference": 0.641, "mean_absolute_difference_as_percent_of_the_mean_size": 7.5, "mean_absolute_difference_in_changes_between_members_as_percent_of_their_mean_size": 5.1}, "r²SCAN with spin–orbit coupling against r²SCAN": {"on_each_member's_sign": {"agree": 8, "disagree": 0}, "on_each_pair's_order": {"agree": 25, "disagree": 0, "too_close_to_tell": 3}, "mean_difference": 0.186, "mean_absolute_difference_as_percent_of_the_mean_size": 2.2, "mean_absolute_difference_in_changes_between_members_as_percent_of_their_mean_size": 1.7}}}]}